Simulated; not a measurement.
{"material": "I4/mcm FeSn₂(100) on Pnma NiGe(011)", "family": "joints between two conductors", "design": {"substrate": "NiGe", "film": "FeSn2", "fit": 1}, "method": "One abrupt interface between two stoichiometric slabs in vacuum, at 0 K, with the film strained to the substrate. Indices are on the axes of each space group's standard setting. Each crystal was relaxed beforehand in r²SCAN+rVV10 in VASP. The learned potential PET-MAD ranked its faces and endings, and with D3 chose the arrangement, and but for magnetic metals and some other magnets set the film's thinning and inner displacements and each slab's far face, which DFT holds as they are. r²SCAN+rVV10 in our DFT code (PAW, 480 eV, dipole correction) relaxed up to 6 Å on each side of the interface, and the same atoms of each slab alone, for up to three pairs of endings. The values are those of the pair with the highest work of separation less the cost of its two cuts, which is the potential's less what the bare slabs gain in DFT.", "check_against_measurements": {"summary": "The works were compared with published values for 30 pairs. The 6 pairs of solid elements, whose values rest on estimated surface energies, were 0.27 J/m² off (root mean square), but the 24 of a metal on a carbide, nitride or boride, mostly measured as liquid drops and then raised by 28% (the median by which the solid metals' calculated surface energies exceed their liquids' measured surface tensions), were 1.3 J/m² too high on average, and their differences hardly beat predicting none (1.15 against 1.26 J/m²). The work functions of 41 faces, nearly all of elements, were 0.31 eV off, and 0.11 eV too low on average. Works between other compounds, and the distance, are unchecked. About a fifth of the library was added after this comparison: most of its magnets, ordered alloys and semimetals, every crystal of over 24 atoms, and those with Pr, Nd or a noble gas.", "properties": {"work of separation": {"bar": "missed, with an error in a change of 1.18 J/m², against a bar of 0.45 and 1.44 for predicting no change", "least_change_taken_as_resolved": "1.45 J/m²"}, "contact potential": {"bar": "missed, with an error in a change of 0.41 eV, against a bar of 0.30 and 0.82 for predicting no change", "least_change_taken_as_resolved": "0.45 eV"}}}, "warnings": ["r²SCAN often makes a magnetic metal's moments too large, as it may FeSn₂'s.", "Nothing tests how far the two crystals would react in time, or whether this interface could be grown. Other faces, endings or oxygen contents can give very different values."], "substrate": {"formula": "NiGe", "space_group": "Pnma", "lattice_lengths_A": [5.315, 3.426, 5.777], "face": "(011)", "cells_in_the_ending": 1, "outer_planes_before_relaxing": "Ge₂, Ni₂ at 0.8 Å, Ni₂ at 1.2 Å, Ge₂ at 2.0 Å", "on_the_relaxed_bare_face": "each element's outermost atom lies at a depth of 0.0 Å for Ge and 0.9 Å for Ni", "bare_work_function_eV": 4.79}, "film": {"formula": "FeSn2", "space_group": "I4/mcm", "lattice_lengths_A": [6.555, 6.555, 5.298], "face": "(100)", "cells_in_the_ending": 1, "outer_planes_before_relaxing": "Fe₂, Sn₂ at 1.1 Å, Sn₂ at 2.2 Å", "on_the_relaxed_bare_face": "each element's outermost atom lies at a depth of 0.0 Å for Fe and 0.6 Å for Sn", "space_group_note": "The group is that without the spins. The cell was relaxed in a magnetic order of lower symmetry.", "note": "The lattice lengths are the unstrained crystal's, and the bare levels the strained film's.", "bare_work_function_eV": 3.98}, "fit": "1 cell of FeSn₂(100) on 1 of NiGe(011), with [001] along [100], in 35.7 Å² and 56 atoms; the film is strained by +2.5% and +0.3% in the plane and −1.5% along its normal", "values": {"work_of_separation_J_per_m2": 2.51, "shortest_distance_across_A": 2.3, "contact_potential_eV": -0.8}, "standard_errors": {}, "definitions": {"work_of_separation_J_per_m2": "The energy to part the interface into two relaxed slabs, with the film still strained.", "shortest_distance_across_A": "The shortest distance between an atom of the substrate and one of the film.", "contact_potential_eV": "The film's work function less the substrate's, on the bare faces that join."}, "search": ["the learned potential PET-MAD, with D3's dispersion, relaxed 30 placings of 3 pairs of endings, and has a work of separation of 3.20 J/m² for this one", "NiGe ends, before relaxing and in one cell of its face, in Ge₂, Ni₂ at 0.8 Å, Ni₂ at 1.2 Å, Ge₂ at 2.0 Å", "FeSn₂ ends, before relaxing and in one cell of its face, in Fe₂, Sn₂ at 1.1 Å, Sn₂ at 2.2 Å", "the potential has no spin, and was given Cr in place of Fe", "in the search, magnetic FeSn₂ kept its bulk's structure throughout"], "other_endings": ["in the same DFT with FeSn₂ ending in Sn₂, Fe₂ at 1.1 Å, Sn₂ at 2.1 Å, which ranks 0.33 J/m² behind: contact potential −0.28 eV and work of separation 2.12 J/m², with a bare work function of 4.51 eV for FeSn₂ and Fe–Ge nearest across (its joined cell's furthest atom, of Ge, moved 2.94 Å; less sure, for a rearranged joined cell and the start of a reaction or of mixing)"], "bonding": "shortest distance across 2.30 Å (Fe–Ge, the film's atom first); contacts within 1.17 times their covalent radii and 0.7 Å of both atoms' shortest: Fe–Ge 8.4 per nm² at 2.30–2.95 Å, Fe–Ni 11.2 per nm² at 2.54–2.76 Å, Sn–Ni 2.8 per nm² at 2.78 Å, Sn–Ge 5.6 per nm² at 2.87–2.95 Å", "magnetism": ["bulk FeSn₂ is antiferromagnetic, with 2.4 µB on Fe, which came lowest from 7 collinear starts in VASP's r²SCAN before it was relaxed, by 20 meV for each magnetic atom; longer and non-collinear orders weren't tried, and the real crystal's may differ", "in our DFT code's spheres, which differ from VASP's, its magnetic atoms nearest the interface have 2.0 to 2.8 µB on Fe, against 2.8 µB on Fe at the bare face; inside the slab they have 2.5 µB on Fe", "FeSn₂'s cells are counted as magnetic ones, and its slab's moments needn't cancel", "with spins started as in the bulk, the joined cell has 0.0 µB, and its parts 1.3"], "moments_of_the_structures_atoms_bohr_magnetons": [0.01, 0.0, 0.01, 0.01, 0.01, 0.01, 0.0, 0.0, 0.0, 0.0, 0.0, 0.01, -0.0, 0.01, -0.0, 0.0, 0.0, -0.0, -0.01, -0.01, 0.01, -0.01, 0.0, -0.01, 0.0, 0.0, 0.04, -0.02, -0.02, 0.05, -0.02, -0.02, 0.06, 0.06, 0.02, 0.02, -2.56, -2.56, 0.02, 0.02, 0.0, 0.0, 2.54, 2.54, 0.0, 0.0, -0.01, -0.0, -2.64, -2.59, -0.01, -0.0, -0.02, -0.02, 1.98, 2.84], "structure": {"cell_A": [[5.315, 0.0, 0.0], [0.0, 6.716, 0.0], [0.0, 0.0, 38.4]], "symbols": "Ge Ge Ni Ni Ni Ni Ge Ge Ge Ge Ni Ni Ni Ni Ge Ge Ge Ge Ni Ni Ni Ni Ge Ge Ge Ge Ni Ni Ni Ni Ge Ge Sn Sn Sn Sn Fe Fe Sn Sn Sn Sn Fe Fe Sn Sn Sn Sn Fe Fe Sn Sn Sn Sn Fe Fe", "substrate_atoms": 32, "positions_from_the_learned_potential_A": [[1.71, 6.66, 7.32], [0.95, 3.31, 7.32], [2.63, 1.95, 8.16], [0.03, 5.31, 8.16], [2.58, 4.66, 8.38], [0.08, 1.3, 8.38], [3.67, 6.65, 9.08], [4.31, 3.29, 9.09], [1.61, 1.51, 10.19], [1.05, 4.87, 10.19], [2.72, 3.47, 10.96], [5.26, 0.11, 10.96], [2.64, 6.29, 11.29], [0.02, 2.93, 11.28], [3.68, 1.53, 12.11], [4.29, 4.89, 12.11], [1.65, 3.22, 13.06], [1.02, 6.58, 13.07], [2.68, 5.19, 13.91], [5.31, 1.83, 13.89], [2.65, 1.25, 14.25], [0.04, 4.6, 14.21], [3.66, 3.22, 15.03], [4.31, 6.58, 15.02], [1.67, 4.93, 16.08], [1.06, 1.53, 16.0], [2.73, 0.22, 16.91], [5.27, 3.55, 16.76], [2.7, 2.84, 17.19], [0.05, 6.25, 17.08], [3.57, 4.85, 17.93], [4.67, 1.7, 17.95], [2.61, 4.42, 31.08], [5.27, 2.26, 31.08], [5.27, 5.62, 29.94], [2.61, 1.07, 29.94], [1.28, 3.34, 28.9], [3.94, 3.34, 28.9], [2.61, 5.62, 27.86], [5.27, 1.07, 27.86], [5.27, 4.42, 26.71], [2.61, 2.26, 26.71], [3.94, 6.7, 25.67], [1.28, 6.7, 25.67], [2.61, 4.42, 24.63], [5.27, 2.26, 24.63], [5.27, 5.62, 23.48], [2.61, 1.07, 23.48], [1.28, 3.34, 22.44], [3.94, 3.34, 22.44], [2.61, 5.62, 21.4], [5.27, 1.07, 21.4], [5.27, 4.42, 20.26], [2.61, 2.26, 20.26], [3.94, 6.7, 19.22], [1.28, 6.7, 19.22]], "relaxed_positions_A": [[1.71, 6.66, 7.32], [0.95, 3.31, 7.32], [2.63, 1.95, 8.16], [0.03, 5.31, 8.16], [2.58, 4.66, 8.38], [0.08, 1.3, 8.38], [3.67, 6.65, 9.08], [4.31, 3.29, 9.09], [1.61, 1.51, 10.19], [1.05, 4.87, 10.19], [2.72, 3.47, 10.96], [5.26, 0.11, 10.96], [2.64, 6.29, 11.29], [0.02, 2.93, 11.28], [3.68, 1.53, 12.11], [4.29, 4.89, 12.11], [1.63, 3.2, 13.08], [1.0, 6.56, 13.09], [2.67, 5.16, 13.92], [5.29, 1.82, 13.94], [2.62, 1.24, 14.2], [0.03, 4.6, 14.23], [3.67, 3.2, 15.08], [4.27, 6.57, 15.04], [1.65, 4.9, 16.1], [1.08, 1.54, 16.07], [2.73, 0.18, 16.93], [5.27, 3.51, 16.85], [2.66, 2.88, 17.24], [0.01, 6.23, 17.08], [3.56, 4.88, 17.94], [4.54, 1.59, 17.91], [2.62, 4.42, 31.05], [5.28, 2.26, 31.05], [5.28, 5.62, 29.9], [2.62, 1.07, 29.9], [1.3, 3.34, 28.86], [3.95, 3.34, 28.86], [2.62, 5.62, 27.82], [5.28, 1.07, 27.82], [5.28, 4.42, 26.68], [2.62, 2.26, 26.68], [3.95, 6.7, 25.64], [1.3, 6.7, 25.64], [2.62, 4.42, 24.6], [5.28, 2.26, 24.6], [5.29, 5.62, 23.4], [2.63, 1.07, 23.39], [1.31, 3.33, 22.34], [3.95, 3.33, 22.33], [2.65, 5.6, 21.36], [5.26, 1.11, 21.32], [5.37, 4.42, 20.12], [2.54, 2.31, 19.95], [3.96, 6.65, 19.39], [1.31, 6.68, 19.21]], "largest_force_eV_per_A": 0.072}, "run_times": ["structure search with the learned potential PET-MAD and D3 (56 atoms): 225 s on 16 vCPUs (AMD EPYC).", "r²SCAN+rVV10 relaxation of a slab in our DFT code, 6 runs (24 to 56 atoms): 76 to 2,607 s each on 16 vCPUs (AMD EPYC).", "r²SCAN+rVV10 single point of a slab in our DFT code, 5 runs (24 to 56 atoms): 30 to 578 s each on 16 vCPUs (AMD EPYC)."]}